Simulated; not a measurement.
{"formula": "MnAlF5", "space_group": "Cmcm", "property": "electronic permittivity and Born charges", "method": {"name": "HSE06 perturbation theory, with the ions held, on the structure from r²SCAN+U (U = 1.7 eV on Mn), in its magnetic order and averaged over that order's domains", "program": "dft", "known_error": "In our tests of HSE06 on 15 magnetic insulators, beside four in which it gave no value or didn't finish, the electronic permittivity was typically 6% from the measured one, and no crystal's mean error was much over 10%, except in two compounds of Eu, whose values were 20 and 51% too high."}, "notes": ["The indices and the reflectance, at normal incidence, hold well below the gap and above the vibrations, and the polarisability is by Clausius and Mossotti's relation. A single permittivity is a mean over directions, and the single index and the reflectance follow from the mean electronic permittivity. The principal indices are listed lowest first, and the birefringence is their spread.", "Tensors have x along a and y in the plane of a and b, and a Born tensor is that of the atom at its site's listed position, with a row for each direction of the field. An element's sites are numbered in the structure's order.", "The structure's stability wasn't tested in HSE06.", "The remaining notes are on the crystal's structure and ground state.", "In our tests on five chlorides and bromides, the gap in r²SCAN with a U was up to 1.5 eV too narrow. We have tested no fluoride, whose gap may be several eV too narrow.", "r²SCAN+U can choose the wrong magnetic order, or give one to a crystal that really has none."], "structure": {"cell": {"a": 3.59, "b": 9.897, "c": 9.52}, "sites": [["Mn", "4a", 0, 0, 0], ["Al", "4c", 0, 0.2952, 0.25], ["F", "4c", 0, 0.8079, 0.25], ["F", "8f", 0, 0.1712, 0.1165], ["F", "8f", 0, 0.4279, 0.1154]], "relaxed_in": "r²SCAN+U (U = 1.7 eV on Mn)", "starting_structure": "a measured one from the Crystallography Open Database"}, "values": {"electronic_permittivity": 2.03, "refractive_index": 1.43, "principal_refractive_indices": [1.419, 1.424, 1.435], "birefringence": 0.017, "reflectance_below_the_gap": 0.031, "electronic_polarisability_Å3_per_formula_unit": 5.17, "electronic_permittivity_tensor": [[2.06, 0, 0], [0, 2.03, 0], [0, 0, 2.01]], "born_charges_e": [{"site": "Mn", "mean": 2.35, "tensor": [[2.52, 0, 0], [0, 2.35, 0.11], [0, 0.17, 2.17]]}, {"site": "Al", "mean": 3.02, "tensor": [[2.96, 0, 0], [0, 3.03, 0], [0, 0, 3.07]]}, {"site": "F1", "mean": -1.07, "tensor": [[-1.64, 0, 0], [0, -0.77, 0], [0, 0, -0.81]]}, {"site": "F2", "mean": -1.04, "tensor": [[-0.71, 0, 0], [0, -1.31, -0.47], [0, -0.46, -1.11]]}, {"site": "F3", "mean": -1.1, "tensor": [[-1.21, 0, 0], [0, -0.99, 0.36], [0, 0.36, -1.11]]}]}, "ground_state": {"method": "r²SCAN+U", "program": "dft", "energy_above_hull_meV_per_atom": 12, "magnetic_order": "antiferromagnetic"}, "run_times": {"this_property": ["HSE06 single point (28 atoms, 8 k-points, spin-polarised): 26 s on 16 vCPUs (AMD EPYC).", "HSE06 DFPT permittivity and Born charges with their ground state (28 atoms, 8 k-points, spin-polarised): 7.8 min on 16 vCPUs (AMD EPYC).", "Together these used 2.2 vCPU-hours."]}}